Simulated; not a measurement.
{"material": "amorphous SiO₂/largely crystalline HfO₂ with an oxide layer of 75% Pr and 25% Gd", "family": "dipole layers between amorphous silica and largely crystalline hafnia", "design": {"dopant": "Pr", "codopant": "Gd", "share": 25}, "added_cations_1e14_per_cm2": {"Gd": 1.81, "Pr": 5.44}, "method": "Learned potentials made this structure. NEP89 quenched the two films, and PET-MAD relaxed them, and then, with every mass set to 25 u, melted the middle of the stack at 5000 K, held it at 3200 K for 4.5 ps, cooled it to 1400 K in 9 ps and then to 100 K, and relaxed it. r²SCAN in VASP at 420 eV (PAW, Γ point, dipole correction) then relaxed it for up to 12 steps, towards 0.12 eV/Å. Atoms tagged 0 stayed where the potentials put them, and those tagged 2 moved as one body. A threshold shift is the vacuum step of a blank, which is the same stack with a layer of HfO₂, less this stack's. The learned potential is poor for open 4f shells, so it melted Y in place of Gd, and only the DFT relaxation tells the two apart. There Gd is trivalent, with its 4f electrons held in the core, so their levels are left out of the gap. The learned potential is poor for open 4f shells, so it melted La in place of Pr, and only the DFT relaxation tells the two apart. There Pr is trivalent, with its 4f electrons held in the core, so their levels are left out of the gap. Our DFT code has no PAW file of Eu, Gd or Yb with 4f in the core, so VASP calculated these cells. The undoped ones are our DFT code's.", "check_against_measurements": "This method missed its check: for six elements, differences between mean shifts were 0.32 V off, where 0.25 was allowed and predicting no change gives 0.44. That supports a large change's direction, and not its size. The other quantities are unchecked. Measured with Gd alone, in other stacks: about −0.35 V from a cap of unknown dose, though +0.11 V without the gate's silicon overlayer (Caraveo-Frescas et al., Applied Physics Letters, 2012). No measured shift was compared for Pr.", "limits": "There is no silicon channel, gate metal or fixed charge, and the layer was put at the interface by hand. The potentials have no explicit long-range electrostatics. PET-MAD's energies favour large dipoles more than r²SCAN's do, so it probably exaggerates differences between layers. The slab's free faces can set its gap. The melt's height is fixed by an assumed volume for each oxide, which the added thickness mostly repeats.", "note": "This is one small glass. Its step scatters from glass to glass by 0.6 to 1.2 V, depending on the layer, so only the mean of many is a prediction. A state's shares are of its weight inside VASP's PAW spheres, and another division would give other shares.", "caution": "Some of these results are doubtful; see the notes after them.", "zero_of_the_shifts": "The blank only adds HfO₂ to HfO₂, which should shift nothing, yet its vacuum step lies 0.26 ± 0.05 V from that of the stack with no layer, for an unknown cause. So the zero of these shifts is unsure by about that much, and those from the blank were mostly more negative than the measured ones.", "threshold_shift_of_all_cells_V": {"mean": -0.551, "standard_error": 0.065, "cells": 128, "mean_from_the_stack_with_no_layer": -0.287}, "r2SCAN": {"vacuum_step_hafnia_less_silica_eV": -1.001, "slab_gap_eV": 3.964, "highest_filled_state_shares": {"Si": 0.0, "O": 0.94, "Hf": 0.04, "Gd": 0.0, "Pr": 0.01}, "lowest_empty_state_shares": {"Si": 0.0, "O": 0.19, "Hf": 0.81, "Gd": 0.0, "Pr": 0.0}, "threshold_shift_V": -1.021, "largest_force_left_eV_per_angstrom": 0.188, "dopants": {"Gd": {"effective_coordination_number": 4.96, "oxygen_bond_angstrom": 2.26, "share_of_its_oxygens_on_Si": 0.73, "share_of_its_oxygens_on_Hf": 0.27}, "Pr": {"effective_coordination_number": 5.96, "oxygen_bond_angstrom": 2.421, "share_of_its_oxygens_on_Si": 0.47, "share_of_its_oxygens_on_Hf": 0.57}}, "Si_O_Si_bridges": 41, "oxygens_on_one_Si": 14, "O_O_bonds": 0}, "structure_from_the_learned_potentials": {"cell_angstrom": [10.5, 10.5, 30.0], "elements": "Si O Si O Si O Si Si O O O Si O Si O O O Si O O O O Si O Si O O O O Si O O O O O O Si Si Si Si Si O O O O O Si O O O O O O O O O Si O O O Si Si O O O Si O Si O O Si Si O O Hf Hf O O Hf O Hf O O O O Hf Hf O Hf O Hf O O Hf O O O O O Hf O Hf O O O O Hf O O O O Hf O O Hf O O Hf Hf O O Hf O Hf Hf O Hf O O O Hf O O O Hf O O O O O O Hf Hf O Gd Pr O O Gd Pr O O Pr O O O O Pr O Pr Pr O O O", "tags": "01010000111111011111110110011001001011101000011110000010000101001101001012122112212112211222111221112121111122121111221112221212122122122212122211111111111111111111", "positions_angstrom": [[3.743, 9.258, 7.571], [3.459, 2.896, 11.264], [0.996, 9.025, 6.73], [5.784, 7.319, 15.248], [5.669, 6.847, 7.737], [3.729, 0.395, 7.785], [1.188, 6.043, 6.41], [9.689, 3.949, 6.179], [8.908, 0.091, 10.565], [6.559, 4.586, 14.839], [7.527, 5.323, 11.002], [8.713, 1.359, 9.587], [8.409, 6.275, 15.435], [1.208, 5.86, 11.149], [6.398, 7.084, 9.162], [2.771, 6.47, 15.413], [10.162, 3.804, 14.821], [2.855, 5.628, 16.792], [0.315, 4.796, 10.286], [6.164, 3.206, 11.154], [3.098, 3.198, 13.907], [0.259, 6.811, 12.091], [3.985, 4.706, 6.532], [3.724, 4.256, 16.654], [4.855, 2.402, 10.534], [5.349, 4.508, 5.606], [6.988, 3.467, 7.44], [8.653, 2.817, 10.295], [1.186, 9.124, 10.972], [10.188, 5.199, 8.845], [9.614, 4.097, 7.806], [1.493, 8.42, 13.659], [8.946, 6.193, 9.129], [3.477, 3.138, 6.77], [1.857, 6.895, 10.098], [4.702, 2.614, 8.852], [9.986, 2.965, 13.392], [8.412, 9.377, 11.489], [2.466, 3.498, 12.46], [4.295, 1.884, 7.467], [7.719, 3.723, 11.297], [2.595, 9.152, 6.422], [4.532, 5.652, 7.782], [8.241, 4.316, 5.474], [0.747, 9.041, 8.34], [2.317, 5.105, 12.051], [6.767, 6.07, 15.54], [4.563, 9.415, 12.81], [8.595, 3.571, 12.677], [8.18, 1.117, 6.435], [0.695, 7.567, 6.063], [9.844, 1.242, 8.445], [0.072, 10.287, 6.242], [0.232, 5.026, 5.593], [9.592, 9.108, 12.617], [2.716, 5.594, 6.007], [6.854, 4.629, 6.288], [5.634, 1.477, 6.655], [7.288, 1.22, 8.846], [0.87, 3.053, 12.5], [9.772, 1.103, 6.793], [5.563, 0.085, 12.453], [5.046, 8.304, 7.235], [3.22, 8.6, 8.964], [8.104, 7.969, 10.811], [7.695, 6.614, 10.03], [6.85, 6.189, 6.798], [1.717, 8.435, 9.573], [0.929, 5.877, 8.021], [10.278, 2.436, 5.995], [0.591, 8.424, 12.343], [7.044, 1.832, 7.35], [0.226, 8.853, 16.469], [2.965, 3.129, 22.514], [9.325, 8.856, 18.117], [1.716, 6.621, 24.1], [5.82, 4.875, 24.524], [6.626, 8.62, 21.054], [2.423, 9.686, 20.504], [0.57, 4.872, 24.526], [1.717, 3.123, 24.1], [0.917, 3.029, 18.929], [8.214, 3.122, 22.514], [6.002, 10.325, 18.722], [7.655, 7.824, 18.592], [9.628, 8.371, 22.996], [6.966, 3.123, 24.1], [9.368, 7.932, 20.721], [2.272, 3.338, 20.437], [0.572, 8.372, 24.52], [4.379, 8.375, 22.996], [5.494, 10.125, 22.71], [7.151, 4.889, 20.225], [8.394, 3.318, 20.327], [7.662, 1.98, 15.908], [0.572, 1.374, 24.523], [8.214, 6.626, 22.513], [1.816, 1.172, 20.449], [6.96, 1.914, 19.982], [7.391, 6.983, 20.425], [3.013, 4.877, 24.472], [0.17, 6.518, 20.053], [0.242, 6.62, 22.71], [9.614, 1.744, 20.912], [4.587, 0.836, 20.757], [4.02, 8.468, 20.957], [4.303, 1.113, 18.616], [1.687, 7.809, 20.425], [0.244, 3.124, 22.71], [2.963, 10.122, 22.512], [8.773, 0.09, 19.108], [9.629, 4.871, 22.997], [5.422, 6.742, 19.573], [0.777, 9.726, 18.993], [6.483, 0.019, 20.732], [1.789, 5.264, 20.188], [8.264, 1.377, 24.472], [1.715, 10.122, 24.097], [1.883, 9.954, 17.141], [0.42, 1.0, 17.148], [3.656, 2.909, 19.165], [9.629, 1.374, 22.996], [5.821, 1.373, 24.525], [6.965, 6.624, 24.099], [0.113, 1.199, 19.239], [3.014, 8.373, 24.47], [3.431, 6.607, 20.311], [3.013, 1.375, 24.465], [3.072, 1.196, 16.959], [8.26, 4.874, 24.468], [4.379, 4.875, 22.997], [9.67, 4.899, 20.866], [8.264, 8.374, 24.472], [8.213, 10.125, 22.515], [7.489, 1.16, 17.846], [5.493, 3.124, 22.712], [2.964, 6.624, 22.513], [5.822, 8.376, 24.523], [4.133, 4.785, 20.91], [0.24, 10.122, 22.71], [10.164, 6.94, 18.227], [4.381, 1.373, 22.994], [6.967, 10.124, 24.101], [5.493, 6.626, 22.709], [3.713, 8.13, 14.31], [1.51, 2.914, 16.482], [8.655, 2.917, 18.263], [1.274, 5.193, 16.913], [8.409, 3.976, 16.195], [5.097, 2.78, 15.125], [7.992, 9.889, 16.779], [5.903, 1.048, 13.73], [0.272, 6.798, 15.462], [5.66, 2.147, 17.515], [9.746, 1.429, 13.766], [3.329, 9.753, 18.693], [5.141, 0.872, 11.067], [5.41, 4.428, 18.769], [3.4, 9.107, 16.125], [8.198, 0.13, 14.579], [5.449, 8.111, 17.695], [3.408, 6.442, 18.113], [7.116, 9.897, 12.308], [6.589, 5.61, 17.117]]}, "structure_after_r2SCAN": {"cell_angstrom": [10.5, 10.5, 30.0], "elements": "Si O Si O Si O Si Si O O O Si O Si O O O Si O O O O Si O Si O O O O Si O O O O O O Si Si Si Si Si O O O O O Si O O O O O O O O O Si O O O Si Si O O O Si O Si O O Si Si O O Hf Hf O O Hf O Hf O O O O Hf Hf O Hf O Hf O O Hf O O O O O Hf O Hf O O O O Hf O O O O Hf O O Hf O O Hf Hf O O Hf O Hf Hf O Hf O O O Hf O O O Hf O O O O O O Hf Hf O Gd Pr O O Gd Pr O O Pr O O O O Pr O Pr Pr O O O", "tags": "01010000111111011111110110011001001011101000011110000010000101001101001012122112212112211222111221112121111122121111221112221212122122122212122211111111111111111111", "positions_angstrom": [[3.743, 9.258, 7.571], [3.417, 2.951, 11.218], [0.996, 9.025, 6.73], [5.577, 7.469, 15.232], [5.669, 6.847, 7.737], [3.729, 0.395, 7.785], [1.188, 6.043, 6.41], [9.689, 3.949, 6.179], [8.899, 0.21, 10.603], [6.313, 4.839, 14.455], [7.509, 5.4, 11.016], [8.709, 1.432, 9.58], [8.239, 6.484, 15.087], [1.166, 5.931, 11.16], [6.398, 7.084, 9.162], [2.497, 6.616, 15.06], [10.15, 3.954, 14.583], [2.65, 5.842, 16.457], [0.295, 4.849, 10.298], [6.109, 3.284, 11.108], [2.898, 3.2, 13.837], [0.228, 6.912, 12.085], [3.985, 4.706, 6.532], [3.596, 4.524, 16.306], [4.815, 2.46, 10.507], [5.349, 4.508, 5.606], [6.988, 3.467, 7.44], [8.602, 2.922, 10.211], [1.127, 9.199, 10.927], [10.188, 5.199, 8.845], [9.614, 4.097, 7.806], [1.352, 8.659, 13.621], [8.946, 6.193, 9.129], [3.477, 3.138, 6.77], [1.838, 6.941, 10.103], [4.702, 2.614, 8.852], [9.955, 3.003, 13.246], [8.35, 9.452, 11.436], [2.365, 3.532, 12.364], [4.295, 1.884, 7.467], [7.657, 3.792, 11.25], [2.595, 9.152, 6.422], [4.532, 5.652, 7.782], [8.241, 4.316, 5.474], [0.747, 9.041, 8.34], [2.272, 5.155, 12.034], [6.62, 6.216, 15.313], [4.479, 9.389, 12.498], [8.499, 3.543, 12.622], [8.18, 1.117, 6.435], [0.695, 7.567, 6.063], [9.844, 1.242, 8.445], [0.072, 10.287, 6.242], [0.232, 5.026, 5.593], [9.486, 9.172, 12.587], [2.716, 5.594, 6.007], [6.854, 4.629, 6.288], [5.634, 1.477, 6.655], [7.288, 1.22, 8.846], [0.782, 3.084, 12.274], [9.772, 1.103, 6.793], [5.463, 0.103, 12.318], [5.046, 8.304, 7.235], [3.22, 8.6, 8.964], [8.117, 8.061, 10.706], [7.706, 6.661, 10.02], [6.85, 6.189, 6.798], [1.712, 8.472, 9.577], [0.929, 5.877, 8.021], [10.278, 2.436, 5.995], [0.497, 8.548, 12.299], [7.044, 1.832, 7.35], [-0.107, 9.183, 16.172], [2.615, 3.458, 22.112], [9.022, 9.113, 17.838], [1.366, 6.95, 23.699], [5.47, 5.205, 24.123], [6.336, 8.914, 20.668], [2.075, 10.008, 20.12], [0.22, 5.201, 24.125], [1.367, 3.452, 23.699], [0.61, 3.36, 18.565], [7.865, 3.452, 22.113], [5.686, 10.626, 18.385], [7.358, 8.035, 18.211], [9.278, 8.7, 22.595], [6.617, 3.453, 23.699], [9.062, 8.231, 20.264], [1.954, 3.639, 20.034], [0.222, 8.701, 24.119], [4.029, 8.704, 22.594], [5.144, 10.454, 22.309], [6.836, 5.157, 19.867], [8.068, 3.597, 19.982], [7.428, 2.197, 15.619], [0.222, 1.703, 24.122], [7.864, 6.956, 22.112], [1.492, 1.501, 20.067], [6.684, 2.157, 19.664], [7.06, 7.249, 20.035], [2.663, 5.206, 24.071], [-0.119, 6.795, 19.675], [-0.108, 6.949, 22.309], [9.318, 2.06, 20.546], [4.256, 1.19, 20.396], [3.694, 8.796, 20.572], [4.013, 1.435, 18.267], [1.378, 8.112, 19.994], [-0.105, 3.453, 22.309], [2.613, 10.452, 22.111], [8.507, 0.36, 18.768], [9.279, 5.201, 22.596], [5.128, 7.041, 19.231], [0.481, 10.054, 18.629], [6.135, 0.304, 20.404], [1.492, 5.578, 19.818], [7.914, 1.706, 24.07], [1.366, 10.451, 23.696], [1.596, 10.239, 16.804], [0.245, 1.322, 16.799], [3.315, 3.224, 18.737], [9.28, 1.703, 22.595], [5.471, 1.703, 24.124], [6.615, 6.954, 23.698], [-0.204, 1.545, 18.847], [2.664, 8.703, 24.069], [3.122, 6.923, 19.95], [2.663, 1.704, 24.064], [2.922, 1.403, 16.55], [7.911, 5.204, 24.067], [4.029, 5.204, 22.596], [9.341, 5.211, 20.482], [7.914, 8.703, 24.071], [7.863, 10.454, 22.114], [7.207, 1.398, 17.552], [5.143, 3.453, 22.31], [2.614, 6.953, 22.112], [5.472, 8.706, 24.122], [3.817, 5.104, 20.527], [-0.11, 10.452, 22.309], [9.924, 7.201, 17.83], [4.031, 1.703, 22.593], [6.617, 10.453, 23.7], [5.143, 6.955, 22.308], [3.555, 8.272, 14.112], [1.44, 3.157, 16.107], [8.474, 3.049, 17.989], [1.091, 5.395, 16.666], [8.308, 4.15, 15.95], [5.004, 2.982, 14.917], [7.67, 10.118, 16.514], [5.726, 1.063, 13.608], [0.043, 7.056, 15.324], [5.429, 2.47, 17.235], [9.789, 1.485, 13.688], [3.028, 10.095, 18.368], [5.11, 0.929, 10.952], [5.082, 4.753, 18.408], [3.144, 9.262, 15.93], [8.049, 0.319, 14.383], [5.113, 8.487, 17.418], [3.22, 6.684, 17.748], [7.034, 9.952, 12.223], [6.632, 5.529, 16.826]]}, "notes_on_the_results": {"known_limit": "Where our DFT code holds a lanthanide's 4f shell in the core, it uses pslibrary's PAW files with an added f projector. That projector was set by agreement with VASP, so a repeat in VASP isn't wholly independent. "}, "run_times": ["melt and quench of 2 cells with the learned potential PET-MAD, 64 runs (164 atoms): 1,934 to 5,823 s each on 4 vCPUs (AMD EPYC, Intel Xeon).", "r²SCAN relaxation in VASP, 128 runs (164 atoms): 898 to 4,539 s each on 16 vCPUs (AMD EPYC, Intel Xeon).", "HSE06 single point in VASP, 4 runs (164 atoms): 1,324 to 2,390 s each on 16 vCPUs (AMD EPYC, Intel Xeon)."]}